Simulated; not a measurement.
{"formula": "ZnAl2S4", "space_group": "P-42m", "property": "band gap", "method": {"name": "HSE06, without phonons or spin–orbit coupling, but for the values that name the coupling", "program": "dft", "known_error": "In our tests on crystals other than halides to which it gave 4 to 6 eV, HSE06 missed 14 measured band gaps by 0.4 eV on average, nearly always too narrow, and 28 edges of absorption by as much, either way."}, "notes": ["HSE06's band edges were sought on its k-mesh, at points where the ground state's bands lie at or near their edges, and where its own levels pointed to a narrower gap. So a place that symmetry doesn't fix is usually taken from those bands, and is only rough.", "Coordinates of k are in the reciprocal axes of the conventional cell."], "values": {"band_gap_eV": 4.07, "gap_type": "indirect, but nearly direct", "valence_top_at": "near k = (0.25, 0.25, 0)", "conduction_bottom_at": "Γ", "least_direct_gap_eV": 4.08, "least_direct_gap_at": "Γ", "band_gap_with_spin_orbit_eV": 4.06}, "measured": ["Measured on ZnAl2S4 (layered hexagonal): band gap 4.36 eV."], "structure": {"cell": {"a": 5.178, "c": 5.374}, "sites": [["Zn", "1a", 0, 0, 0], ["Al", "2f", 0.5, 0, 0.5], ["S", "4n", 0.2607, 0.2607, 0.2507]], "relaxed_in": "r²SCAN", "starting_structure": "a calculated one from the Alexandria database"}, "ground_state": {"method": "r²SCAN", "program": "dft", "energy_above_hull_meV_per_atom": 16, "band_gap_eV": 3.49, "magnetic_order": "none"}, "notes_on_the_results": {"notes": ["The gap with spin–orbit coupling is HSE06's, less the 0.01 eV that the coupling takes from the gap in r²SCAN on this structure.", "The remaining notes are on the crystal's structure and ground state.", "The crystal lies 16 meV per atom above another structure of this formula, a measured one (COD 2310489) in space group Fd-3m."]}, "run_times": {"this_property": ["HSE06 single point with band energies (7 atoms, 32 k-points, bands at 2 k-points): 20 s on 16 vCPUs (Intel Xeon).", "r²SCAN+SOC single point with band energies (7 atoms, 5×5×5 k-mesh, with a search for the band edges over many further k-points): 24 s on 16 vCPUs (Intel Xeon).", "Together these used 12 vCPU-minutes.", "Of these, the runs added for a study of the band edges with spin–orbit coupling (methods run: r²SCAN+SOC) used 6.4 vCPU-minutes.", "A calculation may also rest on runs that weren't added for it."]}}